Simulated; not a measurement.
{"material": "amorphous SiO₂/largely crystalline HfO₂ with an oxide layer of Lu", "family": "dipole layers between amorphous silica and largely crystalline hafnia", "design": {"dopant": "Lu", "codopant": null, "share": 50}, "added_cations_1e14_per_cm2": {"Lu": 7.26}, "method": "Learned potentials made this structure. NEP89 quenched the two films, and PET-MAD relaxed them, and then, with every mass set to 25 u, melted the middle of the stack at 5000 K, held it at 3200 K for 4.5 ps, cooled it to 1400 K in 9 ps and then to 100 K, and relaxed it. r²SCAN at 500 eV (PAW, Γ point, dipole correction) then relaxed it for up to 12 steps, towards 0.12 eV/Å. Atoms tagged 0 stayed where the potentials put them, and those tagged 2 moved as one body. The undoped stacks' and crystalline oxides' values were calculated beforehand in the DFT code, with the same PAW files. A threshold shift is the vacuum step of a blank, which is the same stack with a layer of HfO₂, less this stack's.", "check_against_measurements": "This method missed its check: for six elements, differences between mean shifts were 0.32 V off, where 0.25 was allowed and predicting no change gives 0.44. That supports a large change's direction, and not its size. The other quantities are unchecked. No measured shift was compared for Lu.", "limits": "There is no silicon channel, gate metal or fixed charge, and the layer was put at the interface by hand. The potentials have no explicit long-range electrostatics. PET-MAD's energies favour large dipoles more than r²SCAN's do, so it probably exaggerates differences between layers. The slab's free faces can set its gap. The melt's height is fixed by an assumed volume for each oxide, which the added thickness mostly repeats.", "note": "This is one small glass. Its step scatters from glass to glass by 0.6 to 1.2 V, depending on the layer, so only the mean of many is a prediction. A state's shares are as the DFT code divides it among the atoms, and another division would give other shares.", "zero_of_the_shifts": "The blank only adds HfO₂ to HfO₂, which should shift nothing, yet its vacuum step lies 0.26 ± 0.05 V from that of the stack with no layer, for an unknown cause. So the zero of these shifts is unsure by about that much, and those from the blank were mostly more negative than the measured ones. This layer's mean shift is negative from the blank and positive from the stack with no layer, so the calculation doesn't show which way it moves a threshold.", "threshold_shift_of_all_cells_V": {"mean": -0.252, "standard_error": 0.076, "cells": 128, "mean_from_the_stack_with_no_layer": 0.013}, "r2SCAN": {"vacuum_step_hafnia_less_silica_eV": -2.644, "slab_gap_eV": 3.155, "highest_filled_state_shares": {"O": 0.92, "Si": 0.03, "Hf": 0.0, "Lu": 0.05}, "lowest_empty_state_shares": {"O": 0.39, "Si": 0.0, "Hf": 0.61, "Lu": 0.0}, "threshold_shift_V": 1.004, "largest_force_left_eV_per_angstrom": 0.069, "dopants": {"Lu": {"effective_coordination_number": 5.1, "oxygen_bond_angstrom": 2.189, "share_of_its_oxygens_on_Si": 0.38, "share_of_its_oxygens_on_Hf": 0.66}}, "Si_O_Si_bridges": 42, "oxygens_on_one_Si": 12, "O_O_bonds": 0}, "HSE06_on_that_structure": {"vacuum_step_hafnia_less_silica_eV": -2.801, "slab_gap_eV": 4.218}, "structure_from_the_learned_potentials": {"cell_angstrom": [10.5, 10.5, 29.0], "elements": "O O Si O Si O Si O O O O Si O Si O O Si O O O O O O Si O O O O Si O O O Si Si Si O O Si O O Si O Si O O Si Si O O Si O Si Si O Si Si O O O O O O O O O O O Si O O Si Si O O Hf Hf O O O Hf Hf O O O O Hf Hf O Hf O Hf Hf O O O O O O O Hf Hf O O O O O O O O O Hf Hf O O O Hf Hf O O Hf O Hf O O O O Hf O Hf Hf O Hf Hf O O O O O Hf O Hf O O O O Lu Lu O Lu O Lu O Lu O O O O Lu O O O Lu Lu O", "tags": "00001100111011010101000000110000100001011011001110101111010001100100101011122122111212212221211121221111211112211212122221222111222112221212122111111111111111111111", "positions_angstrom": [[2.664, 7.051, 7.485], [5.564, 3.476, 7.957], [6.219, 0.589, 6.987], [2.446, 10.055, 8.897], [4.102, 4.037, 11.8], [6.24, 1.759, 10.665], [6.163, 3.412, 6.456], [1.375, 8.033, 5.452], [1.648, 1.386, 16.699], [6.745, 6.5, 10.092], [0.397, 7.012, 12.113], [8.824, 4.387, 7.274], [4.973, 5.41, 11.974], [5.962, 1.92, 12.285], [7.292, 1.156, 8.099], [0.704, 5.281, 10.257], [5.41, 6.345, 5.963], [4.177, 6.964, 9.911], [6.736, 7.254, 5.653], [0.305, 10.084, 10.25], [0.376, 8.959, 7.704], [8.032, 5.595, 7.954], [9.531, 3.603, 8.514], [0.558, 3.048, 8.536], [3.46, 4.846, 8.535], [6.916, 9.828, 6.252], [7.164, 2.742, 12.915], [4.565, 2.796, 12.764], [0.179, 8.973, 6.106], [4.008, 6.889, 5.269], [3.392, 2.081, 8.557], [5.607, 4.732, 5.639], [1.096, 4.036, 11.193], [7.649, 8.38, 6.444], [3.836, 6.4, 8.412], [9.908, 4.815, 6.134], [5.872, 1.86, 5.99], [9.718, 0.105, 11.313], [5.21, 6.528, 7.561], [1.328, 7.774, 9.766], [0.095, 2.375, 13.388], [7.77, 8.082, 8.055], [5.39, 6.671, 10.969], [9.284, 7.002, 9.921], [9.162, 8.438, 5.807], [3.307, 0.58, 7.934], [7.948, 6.807, 9.032], [8.696, 1.001, 10.416], [10.288, 1.052, 12.5], [0.934, 4.253, 6.028], [2.525, 4.298, 11.94], [4.21, 3.451, 8.82], [7.217, 0.792, 9.742], [6.751, 9.803, 10.106], [1.086, 9.237, 9.134], [1.064, 10.408, 16.213], [0.987, 2.714, 5.407], [4.516, 3.525, 10.364], [1.383, 4.032, 7.558], [1.86, 5.415, 5.395], [4.829, 0.07, 7.683], [1.136, 2.868, 10.043], [0.045, 3.669, 12.366], [2.594, 0.757, 6.479], [7.766, 3.491, 6.475], [2.134, 10.101, 14.976], [0.278, 0.039, 5.599], [2.464, 6.873, 5.865], [5.7, 7.731, 12.167], [0.528, 1.597, 7.788], [0.288, 6.816, 10.548], [1.073, 1.298, 6.258], [0.149, 5.208, 17.886], [2.31, 3.341, 18.974], [9.224, 5.22, 19.58], [2.396, 8.768, 23.311], [0.926, 8.771, 21.917], [8.101, 5.926, 13.723], [8.897, 8.78, 21.71], [2.398, 1.766, 23.31], [6.056, 7.211, 18.366], [7.818, 3.79, 19.381], [9.552, 8.367, 17.875], [1.251, 0.02, 23.731], [4.523, 10.488, 16.057], [2.397, 5.264, 23.308], [10.314, 3.518, 22.195], [4.846, 0.017, 19.959], [7.651, 5.27, 23.295], [3.695, 7.017, 23.68], [5.06, 7.019, 22.205], [3.522, 1.69, 19.627], [3.694, 0.018, 23.686], [5.733, 0.488, 12.974], [7.71, 8.575, 14.229], [4.762, 7.07, 20.039], [8.897, 1.769, 21.713], [4.65, 1.777, 17.951], [0.929, 5.267, 21.912], [5.058, 0.019, 22.207], [8.746, 8.656, 19.643], [7.29, 10.344, 16.444], [2.301, 0.087, 19.582], [2.164, 7.213, 19.097], [3.643, 8.773, 21.725], [4.751, 3.507, 20.052], [10.055, 7.057, 20.109], [9.911, 2.284, 17.801], [2.764, 3.796, 16.125], [6.172, 8.77, 21.911], [5.061, 3.518, 22.204], [8.405, 8.681, 16.13], [10.217, 3.503, 20.136], [6.175, 1.767, 21.918], [7.666, 6.557, 19.267], [10.316, 7.019, 22.193], [3.244, 8.856, 19.638], [8.948, 7.022, 23.663], [6.504, 0.017, 23.729], [7.65, 8.77, 23.296], [8.9, 5.271, 21.71], [1.146, 3.318, 17.433], [1.25, 3.519, 23.731], [8.946, 0.022, 23.673], [3.647, 1.766, 21.724], [9.567, 0.006, 19.959], [0.721, 7.197, 17.404], [9.035, 9.342, 12.087], [7.652, 1.768, 23.3], [10.312, 0.022, 22.198], [3.695, 3.514, 23.68], [3.422, 8.83, 16.023], [8.91, 1.945, 19.563], [6.175, 5.27, 21.91], [6.505, 3.522, 23.726], [1.253, 7.016, 23.726], [6.92, 9.029, 18.834], [8.945, 3.52, 23.666], [5.769, 0.043, 17.81], [3.646, 5.265, 21.724], [3.941, 5.459, 15.945], [0.928, 1.77, 21.916], [6.506, 7.021, 23.724], [2.367, 6.742, 16.369], [5.522, 4.97, 14.884], [6.265, 6.919, 14.174], [6.145, 3.366, 18.183], [9.985, 10.36, 15.934], [3.418, 5.318, 19.591], [10.109, 7.515, 15.58], [9.509, 7.487, 13.486], [9.499, 2.663, 14.6], [7.609, 4.006, 14.397], [4.368, 7.389, 15.072], [1.619, 9.179, 17.191], [7.263, 1.396, 18.515], [7.206, 3.193, 16.341], [8.567, 1.581, 16.268], [6.907, 7.342, 16.525], [4.433, 8.7, 17.904], [1.576, 2.224, 13.985], [3.189, 1.678, 15.065], [6.878, 9.475, 12.15], [4.838, 5.438, 17.781]]}, "structure_after_r2SCAN": {"cell_angstrom": [10.5, 10.5, 29.0], "elements": "O O Si O Si O Si O O O O Si O Si O O Si O O O O O O Si O O O O Si O O O Si Si Si O O Si O O Si O Si O O Si Si O O Si O Si Si O Si Si O O O O O O O O O O O Si O O Si Si O O Hf Hf O O O Hf Hf O O O O Hf Hf O Hf O Hf Hf O O O O O O O Hf Hf O O O O O O O O O Hf Hf O O O Hf Hf O O Hf O Hf O O O O Hf O Hf Hf O Hf Hf O O O O O Hf O Hf O O O O Lu Lu O Lu O Lu O Lu O O O O Lu O O O Lu Lu O", "tags": "00001100111011010101000000110000100001011011001110101111010001100100101011122122111212212221211121221111211112211212122221222111222112221212122111111111111111111111", "positions_angstrom": [[2.664, 7.051, 7.485], [5.564, 3.476, 7.957], [6.219, 0.589, 6.987], [2.446, 10.055, 8.897], [4.039, 4.14, 11.777], [5.996, 1.643, 10.529], [6.163, 3.412, 6.456], [1.375, 8.033, 5.452], [1.56, 1.71, 16.594], [6.705, 6.49, 10.077], [0.371, 6.903, 12.113], [8.824, 4.387, 7.274], [4.899, 5.517, 11.961], [5.865, 2.055, 12.121], [7.292, 1.156, 8.099], [0.751, 5.369, 10.108], [5.41, 6.345, 5.963], [4.138, 7.02, 9.893], [6.736, 7.254, 5.653], [0.216, 10.309, 10.101], [0.376, 8.959, 7.704], [8.032, 5.595, 7.954], [9.531, 3.603, 8.514], [0.558, 3.048, 8.536], [3.46, 4.846, 8.535], [6.916, 9.828, 6.252], [6.938, 3.176, 12.442], [4.408, 2.839, 12.749], [0.179, 8.973, 6.106], [4.008, 6.889, 5.269], [3.392, 2.081, 8.557], [5.607, 4.732, 5.639], [1.062, 4.145, 11.098], [7.649, 8.38, 6.444], [3.836, 6.4, 8.412], [9.908, 4.815, 6.134], [5.872, 1.86, 5.99], [9.685, 0.222, 11.251], [5.21, 6.528, 7.561], [1.244, 7.931, 9.88], [-0.062, 2.564, 13.243], [7.77, 8.082, 8.055], [5.36, 6.751, 10.941], [9.232, 7.009, 9.955], [9.162, 8.438, 5.807], [3.307, 0.58, 7.934], [7.918, 6.805, 9.028], [8.498, 1.07, 10.539], [10.273, 1.18, 12.419], [0.934, 4.253, 6.028], [2.463, 4.405, 11.89], [4.21, 3.451, 8.82], [7.121, 0.769, 9.695], [6.754, 9.748, 10.004], [1.039, 9.33, 9.124], [0.977, 10.751, 16.076], [0.987, 2.714, 5.407], [4.511, 3.583, 10.376], [1.383, 4.032, 7.558], [1.86, 5.415, 5.395], [4.829, 0.07, 7.683], [1.148, 2.909, 10.037], [-0.077, 3.825, 12.199], [2.594, 0.757, 6.479], [7.766, 3.491, 6.475], [2.022, 10.436, 14.823], [0.278, 0.039, 5.599], [2.464, 6.873, 5.865], [5.68, 7.87, 12.083], [0.528, 1.597, 7.788], [0.25, 6.847, 10.53], [1.073, 1.298, 6.258], [0.015, 5.543, 17.703], [2.173, 3.7, 18.784], [9.089, 5.576, 19.366], [2.239, 9.13, 23.102], [0.769, 9.133, 21.708], [8.002, 6.123, 13.658], [8.74, 9.141, 21.501], [2.241, 2.128, 23.101], [5.928, 7.555, 18.192], [7.689, 4.156, 19.11], [9.449, 8.734, 17.707], [1.094, 0.381, 23.522], [4.414, 10.799, 15.87], [2.24, 5.626, 23.099], [10.157, 3.879, 21.986], [4.706, 0.375, 19.755], [7.494, 5.632, 23.086], [3.538, 7.379, 23.471], [4.903, 7.381, 21.996], [3.388, 2.049, 19.408], [3.537, 0.379, 23.476], [5.917, 0.71, 12.989], [7.669, 8.794, 14.078], [4.635, 7.425, 19.853], [8.74, 2.131, 21.504], [4.509, 2.123, 17.73], [0.772, 5.629, 21.703], [4.901, 0.38, 21.998], [8.6, 9.008, 19.441], [7.179, 10.63, 16.267], [2.17, 0.45, 19.405], [2.054, 7.549, 18.95], [3.486, 9.134, 21.516], [4.619, 3.851, 19.852], [9.931, 7.41, 19.902], [9.78, 2.635, 17.598], [2.617, 4.136, 15.943], [6.016, 9.132, 21.702], [4.904, 3.88, 21.995], [8.325, 8.993, 15.955], [10.064, 3.864, 19.942], [6.018, 2.129, 21.709], [7.537, 6.938, 19.111], [10.159, 7.381, 21.984], [3.109, 9.222, 19.43], [8.791, 7.384, 23.454], [6.348, 0.378, 23.52], [7.493, 9.132, 23.087], [8.744, 5.632, 21.501], [1.033, 3.652, 17.229], [1.093, 3.881, 23.522], [8.789, 0.383, 23.464], [3.49, 2.127, 21.515], [9.431, 0.366, 19.766], [0.606, 7.532, 17.272], [9.097, 9.402, 11.997], [7.495, 2.129, 23.091], [10.155, 0.383, 21.988], [3.538, 3.876, 23.471], [3.3, 9.139, 15.841], [8.775, 2.302, 19.343], [6.018, 5.632, 21.701], [6.348, 3.884, 23.517], [1.096, 7.378, 23.517], [6.775, 9.379, 18.654], [8.788, 3.882, 23.457], [5.643, 0.379, 17.599], [3.49, 5.626, 21.515], [3.792, 5.788, 15.759], [0.772, 2.132, 21.706], [6.35, 7.382, 23.515], [2.265, 7.102, 16.253], [5.374, 5.229, 14.758], [6.194, 7.172, 14.123], [6.002, 3.709, 17.932], [9.9, 10.678, 15.785], [3.286, 5.671, 19.381], [10.033, 7.795, 15.462], [9.472, 7.616, 13.373], [9.236, 2.843, 14.341], [7.399, 4.201, 14.118], [4.255, 7.694, 14.904], [1.527, 9.517, 17.052], [7.128, 1.738, 18.32], [7.014, 3.415, 16.09], [8.437, 1.861, 16.102], [6.82, 7.654, 16.371], [4.316, 9.035, 17.711], [1.362, 2.522, 13.968], [3.099, 2.007, 14.87], [6.908, 9.618, 12.068], [4.716, 5.775, 17.593]]}, "run_times": ["melt and quench of 2 cells with the learned potential PET-MAD, 64 runs (164 atoms): 2,737 to 4,659 s each on 4 vCPUs (AMD EPYC, Intel Xeon).", "r²SCAN relaxation, 128 runs (164 atoms): 130 to 1,307 s each on 16 vCPUs (AMD EPYC, Intel Xeon).", "HSE06 single point, 4 runs (164 atoms): 473 to 563 s each on 16 vCPUs (AMD EPYC)."]}